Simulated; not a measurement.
{"formula": "V6GaSi", "space_group": "Pm-3", "property": "magnetic ground state among collinear orders", "method": {"name": "r²SCAN", "program": "dft", "known_error": "On metals of V to Ni other than oxides and halides in our tests, it told rightly whether a magnet has a net moment or is an antiferromagnet in 82 of 96, made strong magnets' net moments 14% too large on average, and gave moments to 13 of 22 that have no magnetic order. Its competing phases and elements may have used any of our builds. Put on one zero, their energies agreed within 0.13 meV per atom in nine of ten, but about one magnetic run in fifty ended in another state."}, "notes": ["The moments are spins alone, and a site's is that within a sphere whose radius is about 0.4 of its atom's shortest bond.", "Moments that are too large can reverse the polarisation's sign, as they do in iron.", "In our tests r²SCAN made most magnetic metals' net moments too large, a few by over half. A weak moment can be several times too large, and even a large one may not be real."], "caution": "Some of these results are doubtful; see the notes after them.", "values": {"magnetic_order": "ferromagnetic", "kind_of_order_is_decided_in_this_method": true, "net_moment_μB_per_formula_unit": 2.33, "magnetisation_T": 0.26, "site_moments_μB": {"V": 0.27}, "spin_polarisation_at_fermi_level_percent": -41, "list_of_orders": [{"order": "parallel spins", "energy_meV_per_magnetic_atom": 0}, {"order": "spins opposed in all of the V–V pairs at 2.29 Å (0.7 μB on only 1/3 of the V)", "energy_meV_per_magnetic_atom": 5.6}, {"order": "no moments", "energy_meV_per_magnetic_atom": 9.6}]}, "structure": {"cell": {"a": 4.716}, "sites": [["V", "6f", 0.2567, 0, 0.5], ["Ga", "1a", 0, 0, 0], ["Si", "1b", 0.5, 0.5, 0.5]], "relaxed_in": "r²SCAN", "starting_structure": "a calculated one from the Materials Project"}, "ground_state": {"method": "r²SCAN", "program": "dft", "energy_above_hull_meV_per_atom": 27}, "notes_on_the_results": {"notes": ["By their coarse meshes of k-points, the list's energies can be several meV off.", "The polarisation is averaged over about 0.1 eV, and is negative since it favours the minority spin.", "DFT often gives a metal weak moments that the real one lacks, so this one's may not be real.", "This is the lowest state found from eight collinear starts. The list's distances and energies, per V, are from rougher runs with fewer k-points, on the structure relaxed from parallel spins."]}}